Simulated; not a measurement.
{"formula": "NiBi3", "space_group": "P2_1/m", "property": "Bader charges", "method": {"name": "r²SCAN+rVV10, with Bader's analysis of the density", "program": "our DFT code", "known_error": "In our tests on over 100 crystals, our DFT code's and VASP's mean charges of an element differed by 0.01 e in the median, and by about 0.3 e at most, in perchlorates, where our DFT code's match a calculation with all the electrons."}, "notes": ["Sites are numbered by element in the order of the structure's list, and are given only where an element's atoms differ by 0.05 e or more.", "A Bader charge is not an oxidation state: in a salt it's usually smaller, and in an alloy it also counts how the atoms share the space.", "Our own script averages the atoms' charges, and gives any maximum of the density on a bond between two like atoms of a non-metal or metalloid to those atoms.", "Electrons between the atoms, as in an electride, count as an atom's unless the density has a maximum there.", "The values leave out spin–orbit coupling."], "caution": "The crystal's structure or ground state is in some doubt; see the notes after the results.", "values": {"mean_charges_e": {"Ni": -0.29, "Bi": 0.1}, "charges_of_unlike_sites_e": {"Bi1": 0.06, "Bi2": 0.18, "Bi3": 0.05}, "mean_basin_volumes_Å3": {"Ni": 14.6, "Bi": 30.0}}, "structure": {"cell": {"a": 6.74, "b": 3.435, "c": 9.505, "beta": 108.14}, "sites": [["Ni", "2e", 0.2274, 0.25, 0.1792], ["Bi", "2e", 0.4381, 0.25, 0.7059], ["Bi", "2e", 0.81, 0.25, 0.0454], ["Bi", "2e", 0.844, 0.25, 0.6186]], "relaxed_in": "r²SCAN+rVV10", "starting_structure": "a calculated one from the Alexandria database"}, "ground_state": {"method": "r²SCAN+rVV10", "program": "our DFT code", "energy_above_hull_meV_per_atom": 74, "magnetic_order": "none"}, "notes_on_the_results": {"notes": ["The remaining notes are on the crystal's structure and ground state.", "Another structure of this formula, one from the Materials Project in space group Pnma, lies 60 meV per atom below the crystal."]}, "run_times": {"this_property": ["Our DFT code, r²SCAN+rVV10 single point with Bader charges (8 atoms, 432 k-points): 11 s on 16 vCPUs (AMD EPYC)."]}}